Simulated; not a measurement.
{"property": "capture of carriers at a defect's level", "host": "monoclinic HfO₂", "formula": "HfO2", "space_group": "P2_1/c", "defect": "Nb on a site of Hf next to S on a site of O", "symbol": "Nb_Hf–S_O", "level": "(-1/-2)", "lies_on": "site 2 of O's 2 kinds (3 Hf at a mean 2.08 Å in the crystal)", "series": ["Capture at the levels of Nb_Hf–S_O in monoclinic HfO₂", "Capture at the (-1/-2) level of Nb_Hf in monoclinic HfO₂, alone and with a neighbouring defect", "Capture at the (-1/-2) level of S_O in monoclinic HfO₂, alone and with a neighbouring defect"], "method": "Every value is calculated by DFT, and not measured, in our plane-wave PAW DFT code. Each is under its method's name: the screened hybrid HSE06; DD-r²SCAN, which is r²SCAN with a share of 1/ε∞ = 0.22 of unscreened exact exchange; the middle-range hybrid HISS; or plain r²SCAN, whose gap is too narrow. The cell has 144 sites, on r²SCAN's lattice, with one mean-value k-point and smooth cutoffs centred on 510 eV (HSE06 and HISS) and 540 eV (DD-r²SCAN and r²SCAN). Each charge's start came from a search of many sites, shapes and spins in r²SCAN and HSE06, on an earlier build. HSE06 relaxed those starts. To find two states that a downhill path joins, one charge's structure is then given the other charge and relaxed. Each method relaxed both states at those spins, and followed each along the line through the minima, with closed shells kept unpolarised. Lower electronic states were searched for at both minima's structures, and not at the other points. The points take a looser SCF tolerance than the default, which moved a test's energy by under 0.2 meV. Where the carrier leaves its orbital on the defect, the difference of the two curves is extended as a straight line. Levels have Kumagai and Oba's correction (Phys. Rev. B 89, 195205), and count from that method's own band edges. The ions beyond the cell are added, as a second vibration that a point charge displaces, to the relaxation energies, Huang–Rhys factors, light, barriers and cross-sections. Cross-sections follow Alkauskas, Yan and Van de Walle (Phys. Rev. B 90, 075202), on each method's anharmonic curves. All take HSE06's electron–phonon coupling with the bands within 26 meV of the edge, uncorrected for the cell's charge, and a point charge's Sommerfeld factor at HSE06's harmonic mean mass. That analysis is by our own code. There is no spin–orbit coupling, dispersion term, vibrational entropy or narrowing of the gap by vibrations.", "lab_check": {"result": "This kind missed most of the marks that were set before it was compared with measurements. Only its levels passed. The figures are HSE06's, mostly for Si, Ge and GaN, and no gate oxide or silicon nitride was checked.", "levels": "Passed in HSE06 and DD-r²SCAN, and missed in the other two. 55 of 57 were found, and missed by 0.13 eV on average (10% of the gap), and by up to 0.67. DD-r²SCAN's missed by 0.13, HISS's by 0.18 and r²SCAN's by 0.28. Differences within a host missed by 0.14 eV, which is 90% of their mean size, though those over 0.2 eV had the right sign in 93% of pairs. The only three in oxides (Ga₂O₃ and ZnO) were all about 0.4 eV too shallow (34 to 71% of their depth). HSE06's gaps of GaN and AlN are 8% too narrow, and the other hybrids' 5 to 16% too wide. Oxides' gaps may be further off.", "relaxation_energies": "Missed. 20 were too large by 0.17 eV on average (53% of the measured mean), as an offset and not a factor, and the other hybrids' were larger still. In GaN about 0.07 eV of that comes from how the measured ones are defined. Changes within a host were good to 28%, and those over 0.1 eV had the right sign in 96% of pairs. Ten phonon energies were 37% too low, largely as they leave out the ions beyond the cell.", "light": "Missed. All 16 energies were too low, by 0.45 eV on average (17%; DD-r²SCAN's missed by 12% and HISS's by 11%) and by up to 1.3 in ZnO, though changes over 0.2 eV within a host all had the right sign. Ten widths in GaN were within 11% on average, but their order was unreliable.", "cross_sections": "Missed badly. 30 of 44 got a value. The 16 that release under three times their relaxation energy were off by a median factor of 10, and by up to 10⁵. The other 14 were off by a median factor of about 6,000, and by up to 10¹⁰ or more, nearly all too low, as were all 7 at attractive centres.", "barriers": "Missed. The cross-sections' own had a value for only 11, which missed by 0.02 eV on average, or as much as their size. Of the 16 classical barriers on the curves, 8 were under 0.1 eV, and the rest were 0.12 to 2.3 eV. So a high barrier or a small cross-section here doesn't show that the real capture is slow."}, "known_error": "A random sample, of 69 levels of 25 defects, was repeated in HSE06 in a cell about twice as large, at one k-point. In gaps over 2 eV the levels moved by 0.3% of the gap on average, the relaxation energies by 1.5% of their mean and the barriers by 5% of theirs. In narrower gaps those were 1.3%, 7% and 27%, the last mostly in a few cases. Cross-sections typically moved under twofold, but at worst by over 10⁵ (in Ge). By the later, fuller set of those repeats, about one in nine distances between the minima, and one in seven Huang–Rhys factors, moved by 10% or more. Searching 26 crossings in all coordinates changed their barriers by about 20% of their mean, and lowered 5 by over 0.1 eV. In a small cell, VASP's HSE06 repeated 172 sums of the two relaxation energies to 0.3% of their mean in the wider gaps, and to 0.5% in the narrower. In one more it ended in another electronic state, and was 55% higher. A barrier that rests on an extended curve is rough. Searching 61 defects again, with three times the random moves, found a lower state at 7 of their 183 stable charges (4%).", "definitions": "Q is the mass-weighted distance along the straight line from the higher charge's minimum (x = 0) to the lower's (x = 1). A charge's relaxation energy is its energy at the other's structure above its own minimum. Its phonon energy is from the cell's curvature along Q about that minimum, and its Huang–Rhys factor counts the phonons in its relaxation. A barrier on the curves is the least classical energy at which the two states meet, with the carrier at its band's edge. Tunnelling or a crossing off the line can make a real activation energy far lower, and a repulsive centre's field adds to it. Marcus's is (released − λ)²/4λ, for the mean relaxation energy λ, where the two are within twofold. A capture is inverted if it releases more than the final charge's relaxation energy. Light's energies are vertical ones, between the level and that band's edge. They're given where they lie in the gap and both charges keep the carrier on the defect, and don't show that it glows. A width is at half height, for a Gaussian. It takes one vibration along the line for all those in the cell, and so is narrower than they would give wherever soft and stiff ones both take part. A cross-section is for direct capture by many phonons alone, into one final structure, and is the coefficient over √(3kT/m), with the density-of-states mass. It leaves out capture through excited or hydrogen-like states, other vibrations, Auger capture and light, so a real one can be far larger. The carrier is taken to be in its band, though many oxides trap holes by themselves. A host's atom between the sites, with an empty site beside it, has sometimes just swung aside by about 1 Å, with its bonds whole. A small v is a vacancy.", "notes_with_values_in_HSE06_unless_they_name_another_method": ["In this host HSE06 traps a hole with no defect, about 0.11 eV from its band's edge. So a defect binds one only by as much as its level is deeper than that.", "Some of these results are doubtful; see the notes after them."], "band_gap_eV": {"HSE06": 5.72, "DD-r²SCAN": 6.58, "HISS": 6.58, "r²SCAN": 4.59}, "level_above_valence_band_eV": {"HSE06": 5.54, "DD-r²SCAN": 6.17, "HISS": 6.41, "r²SCAN": 4.67}, "distance_between_the_minima_u½Å": {"HSE06": 2.42, "DD-r²SCAN": 2.52, "HISS": 2.53, "r²SCAN": 2.2}, "longest_move_of_an_atom_Å": {"HSE06": 0.2, "DD-r²SCAN": 0.2, "HISS": 0.2, "r²SCAN": 0.18}, "part_of_each_relaxation_energy_from_ions_beyond_the_cell_eV": 0.28, "states": [{"charge": -1, "net_spin_μB": 2, "structure_in_HSE06": "One S lies 0.71 Å from a 3-fold site of O, with 1 Nb at 2.34 Å, 3 Hf at 2.37 to 3.04 Å and 8 O at 2.68 to 3.01 Å. One Nb lies on a 7-fold site of Hf, with 6 O at 2.15 to 2.25 Å and 1 S at 2.34 Å. Those two atoms are 2.34 Å apart. Only an atom's twelve nearest neighbours are counted, and others may be as near as the last.", "relaxation_energy_eV": {"HSE06": 0.85, "DD-r²SCAN": 0.9, "HISS": 0.95, "r²SCAN": 0.72}, "phonon_energy_meV": {"HSE06": 28, "DD-r²SCAN": 28, "HISS": 29, "r²SCAN": 27}, "Huang_Rhys_factor": {"HSE06": 23.0, "DD-r²SCAN": 25.0, "HISS": 26.0, "r²SCAN": 19.0}}, {"charge": -2, "net_spin_μB": 1, "structure_in_HSE06": "One S lies 0.66 Å from a 3-fold site of O, with 1 Nb at 2.36 Å, 2 Hf at 2.37 to 2.52 Å and 7 O at 2.66 to 3.04 Å. One Nb lies 0.36 Å from a 7-fold site of Hf, with 6 O at 2.13 to 2.34 Å and 1 S at 2.36 Å. Those two atoms are 2.36 Å apart.", "relaxation_is_a_rough_one_from_an_extended_curve_in": "HSE06, DD-r²SCAN, HISS and r²SCAN", "relaxation_energy_eV": {"HSE06": 0.73, "DD-r²SCAN": 0.77, "HISS": 0.81, "r²SCAN": 0.61}, "phonon_energy_meV": {"HSE06": 27, "DD-r²SCAN": 28, "HISS": 28, "r²SCAN": 25}, "Huang_Rhys_factor": {"HSE06": 20.0, "DD-r²SCAN": 21.0, "HISS": 22.0, "r²SCAN": 16.0}}], "electron_capture": {"reaction": "Nb_Hf–S_O(-1) + e⁻ → Nb_Hf–S_O(-2)", "centre": "repulsive", "energy_released_eV": {"HSE06": 0.18, "DD-r²SCAN": 0.41, "HISS": 0.17, "r²SCAN": -0.08}, "barrier_rests_on_an_extended_curve_in": "DD-r²SCAN", "barrier_on_the_curves_eV": {"DD-r²SCAN": 0.05}, "Marcus's_barrier_eV": {"HSE06": 0.12, "DD-r²SCAN": 0.05, "HISS": 0.14, "r²SCAN": 0.21}, "absorbed_light_that_frees_the_carrier_eV": {"HSE06": 1.03, "DD-r²SCAN": 1.31, "HISS": 1.11, "r²SCAN": 0.64}, "direct_multiphonon_cross_section_at_300_K_cm²": {"HSE06": 7.5e-18, "DD-r²SCAN": 1.5e-16, "HISS": 2.7e-18, "r²SCAN": 1.1e-19}, "its_range_among_the_hybrids_in_decades": 1.7, "in_HSE06": {"coupling_eV_per_u½Å": 0.068, "coupling_taken_at": "Nb_Hf–S_O(-2)", "Sommerfeld_factor_at_300_K": 0.009, "coefficient_at_300_K_cm³_per_s": 7e-11, "cross_section_cm²": {"150 K": 3.2e-19, "450 K": 3.4e-17}, "its_activation_energy_near_300_K_eV": 0.11}}, "hole_capture": {"reaction": "Nb_Hf–S_O(-2) + h⁺ → Nb_Hf–S_O(-1)", "centre": "attractive", "energy_released_eV": {"HSE06": 5.54, "DD-r²SCAN": 6.17, "HISS": 6.41, "r²SCAN": 4.67}, "barrier_on_the_curves_eV": {"HSE06": "over 2.5", "DD-r²SCAN": "over 2.5", "HISS": "over 2.5", "r²SCAN": "over 2.5"}, "Marcus's_barrier_eV": {"HSE06": "over 2.5", "DD-r²SCAN": "over 2.5", "HISS": "over 2.5", "r²SCAN": "over 2.5"}, "emitted_light_eV": {"HSE06": 4.69, "DD-r²SCAN": 5.27, "HISS": 5.46, "r²SCAN": 3.95}, "its_width_at_0_K_eV": {"HSE06": 0.47, "DD-r²SCAN": 0.48, "HISS": 0.49, "r²SCAN": 0.45}, "doubts_on_the_cross_section": "In HSE06 the capture releases over three times its relaxation energy, where one vibration gives far too little, and other routes usually take over. An attractive centre often captures much faster through its hydrogen-like states.", "direct_multiphonon_cross_section_at_300_K_cm²": {"HSE06": "under 1e-24", "DD-r²SCAN": "under 1e-24", "HISS": "under 1e-24", "r²SCAN": "under 1e-24"}, "in_HSE06": {"coupling_eV_per_u½Å": 0.0074, "coupling_taken_at": "Nb_Hf–S_O(-2)", "Sommerfeld_factor_at_300_K": 30.0}}, "agreement_between_methods": {"the_level_lies": {"in the gap's upper half": "HSE06, DD-r²SCAN and HISS", "outside the gap": "r²SCAN"}, "the_lower_barrier_on_the_curves_is": {"the electron's": "HSE06, DD-r²SCAN, HISS and r²SCAN"}, "the_electron's_capture_is": {"not inverted": "HSE06, DD-r²SCAN, HISS and r²SCAN"}, "the_hole's_capture_is": {"inverted": "HSE06, DD-r²SCAN, HISS and r²SCAN"}, "range_of_λ_among_the_hybrids_as_percent_of_its_mean": 11}, "atoms_in_HSE06": {"orbital_that_takes_the_carrier": "By Löwdin's projections at x = 0.5 and one k-point, which can make like atoms differ, it has 52% on Nb1 (mostly d), 12% on Hf5 (mostly d) and 6% on Hf6 (mostly d), and 5% on the half of the atoms that is furthest from the defect.", "bonds_and_near_distances_that_change_most_Å_from_-1_to_-2": ["Hf6–O3 2.176 → 2.074", "O5–Nb1 2.237 → 2.339", "Hf4–S1 3.207 → 3.293", "Hf3–S1 3.038 → 3.111", "O3–Nb1 2.170 → 2.239", "Hf5–O9 2.038 → 2.099"], "columns": "atom | place at x = 0, in Å from the defect's middle | move to x = 1, in Å | moments at x = 0 and 1, in μB | Bader charges likewise", "nearest_atoms": ["S1 | 1.08 -0.41 -0.15 | -0.09 -0.02 0.03 | 0.07 0.03 | -1.15 -1.15", "Nb1 | -1.08 0.41 0.15 | -0.07 0.08 0.06 | 1.42 0.80 | 2.04 1.74", "O1 | -0.19 0.93 2.04 | -0.02 0.03 0.01 | 0.02 0.02 | -1.34 -1.35", "O2 | 0.13 2.07 -0.49 | 0.06 0.00 -0.04 | 0.04 0.01 | -1.33 -1.33", "O3 | -2.62 1.50 1.22 | -0.16 0.04 0.11 | 0.05 0.02 | -1.40 -1.41", "O4 | -2.11 1.38 -1.53 | -0.01 0.01 -0.06 | 0.05 0.03 | -1.40 -1.41", "O5 | -1.56 -1.20 -1.33 | -0.02 -0.01 -0.01 | 0.04 0.02 | -1.39 -1.39", "O6 | -1.99 -1.27 1.34 | 0.01 -0.03 -0.01 | 0.03 0.01 | -1.40 -1.40", "Hf1 | 2.17 -2.51 -0.39 | -0.01 0.03 0.01 | 0.02 0.01 | 2.65 2.65", "Hf2 | 1.58 -0.09 2.32 | -0.03 0.00 -0.01 | 0.02 0.01 | 2.69 2.68", "O7 | 3.17 -1.30 1.35 | -0.01 0.01 -0.01 | 0.00 0.00 | -1.41 -1.42", "O8 | 1.46 -1.92 -2.43 | -0.01 0.01 0.01 | 0.00 0.00 | -1.36 -1.36", "Hf3 | 2.43 -0.18 -2.86 | 0.01 0.00 -0.01 | 0.01 0.00 | 2.75 2.75", "Hf4 | 4.21 0.27 0.14 | -0.01 0.00 0.00 | 0.00 0.00 | 2.77 2.77", "Hf5 | -3.10 2.90 -0.29 | 0.07 -0.06 0.01 | 0.03 -0.02 | 2.76 2.64", "Hf6 | -3.52 -0.14 2.32 | 0.03 0.00 -0.01 | 0.02 0.00 | 2.76 2.72", "O9 | -4.26 4.41 0.42 | 0.02 -0.01 0.01 | 0.00 0.00 | -1.36 -1.37"]}, "curves_in_HSE06": {"columns": "x | Q in u½Å | the cell's energy in eV above its own minimum, of Nb_Hf–S_O(-1) | of Nb_Hf–S_O(-2). Brackets mark a point that the curve leaves out, as one charge's electrons are changing their state there or before it, and a dash one that wasn't obtained.", "points": ["-2.13 | -5.17 | 2.604 | –", "-1.57 | -3.81 | 1.405 | –", "-1.03 | -2.51 | 0.603 | –", "-0.50 | -1.21 | 0.140 | (0.582)", "0.00 | 0.00 | 0.000 | (0.403)", "0.25 | 0.61 | 0.035 | 0.261", "0.50 | 1.21 | 0.140 | 0.123", "0.75 | 1.82 | 0.317 | 0.032", "1.00 | 2.42 | 0.565 | 0.000", "1.53 | 3.71 | 1.334 | 0.157", "2.02 | 4.90 | 2.360 | 0.615", "2.52 | 6.11 | 3.700 | 1.410", "3.04 | 7.36 | 5.415 | 2.607"]}, "host_crystal": {"primitive_cell_Å": ["5.1136 0.0000 -0.0068", "0.0000 5.1816 0.0000", "-0.8647 0.0000 5.2237"], "supercell_matrix": [[-1, 2, -1], [1, 2, 1], [2, -1, -1]], "nearest_image_Å": 12.4, "means_over_directions_in_r²SCAN": {"optical_permittivity": 4.55, "static_permittivity": 17.6, "mean_longitudinal_optical_phonon_meV": 83}, "masses_of_one_band_and_valley_in_HSE06": {"electron": {"density_of_states": 1.6, "harmonic_mean": 1.3}, "hole": {"density_of_states": 3.1, "harmonic_mean": 2.7}}}, "notes_on_the_results": {"notes_with_values_in_HSE06_unless_they_name_another_method": ["In r²SCAN the level lies outside the gap, so one of the two charges would give up its carrier to a band."]}, "run_times": ["HSE06 relaxation and search for lower electronic states in our DFT code, 3 runs (144 atoms): 41 to 53 s each on one H100.", "HSE06 in our DFT code: both charges' relaxations, the points of both curves, and the searches for lower electronic states (144 atoms): 351 s on one H100.", "HSE06 relaxation of the perfect supercell, and band edges in the primitive cell, in our DFT code (144 atoms): 19 s on one H200.", "HSE06 electron–phonon couplings with the band edges in our DFT code (144 atoms): 120 s on one H100.", "DD-r²SCAN in our DFT code: both charges' relaxations, the points of both curves, and the searches for lower electronic states (144 atoms): 474 s on one H100.", "DD-r²SCAN relaxation of the perfect supercell, and band edges in the primitive cell, in our DFT code (144 atoms): 17 s on one H200.", "HISS in our DFT code: both charges' relaxations, the points of both curves, and the searches for lower electronic states (144 atoms): 506 s on one H100.", "HISS relaxation of the perfect supercell, and band edges in the primitive cell, in our DFT code (144 atoms): 49 s on one H200.", "r²SCAN in our DFT code: both charges' relaxations, the points of both curves, and the searches for lower electronic states (144 atoms): 1,690 s on 32 vCPUs (AMD EPYC 9755).", "r²SCAN relaxation of the perfect supercell, and band edges in the primitive cell, in our DFT code (144 atoms): 20 s on 32 vCPUs (AMD EPYC)."]}